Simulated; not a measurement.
{"film": "ZrAl3", "face": "D0₂₃-ZrAl₃(110)", "precursor": "Zr(N(CH3)2)3Cp", "co_reactants": ["Al(CH3)3"], "abbreviations": {"CpH": "cyclopentadiene, C5H6", "Cp": "cyclopentadienyl, C5H5"}, "about": "A calculated cycle of thermal atomic layer deposition (ALD), in growth on one face of the film itself, so it says nothing of nucleation on another material. Its values are calculated, and use a measurement only where they say so. The precursor and the process may never have been tried, and volatility wasn't calculated. * marks an adsorbed species, (g) a gas and (s) a solid. Formulas show which atoms are joined, and no multiple bonds.", "caveat": "In rev-vdW-DF2's tests of this slab with Cl, CO and an adatom, a finer k-mesh than the energies' moved an energy of adsorption by up to 0.03 eV (1.9%), a wider cell (where the site was the same) by 0.01 eV (0.7%), and more held layers by 0.05 eV (3.6%), where the percentages are of those energies' mean size. The film is taken to be this form of the crystal, though it may grow in another, or be amorphous.", "series": ["Thermal ALD on D0₂₃-ZrAl₃(110) with Al(CH3)3, in which the metal's precursor changes", "Thermal ALD on D0₂₃-ZrAl₃(110) from Zr(N(CH3)2)3Cp, in which the co-reactant changes", "Thermal ALD from Zr(N(CH3)2)3Cp and Al(CH3)3, in which the film or its face changes"], "conditions": "Zr(N(CH3)2)3Cp at 10 Pa for 2 s, then Al(CH3)3 at 100 Pa for 10 s, each followed by 5 s in vacuum. Single Al(CH3)3 units are in equilibrium with larger molecules, which are taken to land as such units with no barrier.", "method": {"slab": "The slab was cut from the crystal at rev-vdW-DF2's lattice (a = 4.007, c = 17.296 Å), and is 8.6 Å thick, with its lowest 57% of atoms held and Al outermost. In rev-vdW-DF2 it had the lowest surface energy of 26 endings of 5 low-index faces that aren't polar, each in its smallest cell, at chemical potentials midway between those of the film's equilibria with its two neighbouring solids.", "dft": "Plane-wave PAW DFT in our DFT code. Each adsorbed fragment and each step was calculated alone on a slab about 11 to 14 Å wide. Learned potentials proposed poses and paths, and rev-vdW-DF2 gave the structures and the adsorbates' harmonic vibrations. r²SCAN+rVV10, optB88-vdW and RPBE are single points on those. optB88-vdW is close kin to rev-vdW-DF2, so their agreement shows little. RPBE has no dispersion, and can leave a molecule unbound on those structures, which acts as a false barrier to its landing, so its kinetics means little for bulky precursors.", "network": "The steps were listed by rule: the loss of each ligand, the scissions of small fragments, chosen transfers of H and of ligands, and the ways to volatile products. A step outside that list may be faster. A metal complex or silane that any of our cycles doses is taken only in the pose in which it lands, even where a step makes it on the face. Some have a form that is lower by 0.2 to about 2 eV, so such a step can be far too slow. A larger ligand breaks down only by the one or two routes that a rough search with the learned potential PET-MAD found easiest, and takes H in one order. That choice matters: for one Ru precursor, adding other cycles' carbon fragments cut the growth 7 to 600 times, and the precursor's own deposition thousands of times. The co-reactant by itself runs on all this cycle's steps, which depend on the precursor's ligands, so its own deposit, and whether growth counts as self-limited, can differ greatly between cycles on one face.", "rates": "Harmonic transition-state theory, on the adsorbates' own modes less a saddle's lowest, with those under 50 cm⁻¹ raised to that, and ideal gases with their full entropy. There's no tunnelling, and equivalent paths count once. Diffusion and a molecule's landing in its adsorbed state are assumed to have no barrier. An atom joins or leaves a solid, with no barrier, as a bare adatom. On a flat face a lone one usually lies well above the solid, so the last ligand may leave more easily at a real step or island. A metal atom can also do so with one of the face's O, as at a kink, and in a further run with one halogen. Either can give etching, which may or may not be real. Where DFT's layers of a compound film's own elements, or of Al or Zn, gather into islands, atoms also pass straight between those and the solids, which can speed etching as well as growth, though a step's values are a lone adatom's. Other atoms first have to leave theirs.", "simulation": "Our own mean-field rate equations, with 15 sites a nm² and nothing fitted to measurements, ran from the clean face for up to 100 cycles. Residues can go on building up for thousands, so even a growth that isn't marked as still changing may later fall, or stop. By-products never return, one with a metal, Si or B but no C or H leaves no faster than its vapour pressure in that functional allows (where it isn't also a reactant, and the calculated solids and 100 Pa of O2 can make it up; RPBE's is often many powers of ten above the others', and can give false etching), and the face keeps its structure. In a cycle, residues stay on top and block the face, and a solid that their chemical potentials favour is only noted. The precursor was also run by itself, on the steps that all its cycles on this face share, and once more with its metal's carbides, nitrides, oxides and phosphides free to grow and one atomic layer of the film within reach. Any carbon of its own can also become graphite, with no barrier, in a third such run, and in no other. In those three its own O, and its N except on a nitride, are crowded as its other fragments are. No other solid has a surface of its own, so the model can miss the growth of an oxide that ends a real window. The cycles ended sooner only where they repeated exactly, or were very slow to integrate. Any others are marked as still changing if their deposit varied by over 5% plus 0.005 atoms a nm² in the last 30, unless they swing. A swing's mean can depend on the time steps. The metal and each calculated compound of the film's two elements can grow, with no barrier to nucleation or to mixing, though a bare metal atom reaches a compound only through its pure solid, and one atomic layer of the earlier film can react in each cycle, or in the whole of a reactant's run by itself. Many windows rest on that depth. Bare foreign adatoms that are under 1e-20 a site name no solid, unless the face also holds islands of them, or bare carbon chains.", "crowding": "A fragment's binding weakens as in DFT's layers of it, or of one with the same two or more atoms other than H, and steeply beyond the densest, which a small cell can make too sharp for a large ligand. Any other, and NH3, is raised by the layer's spreading pressure times its van der Waals footprint, and if it's volatile by at most its binding. Any attraction in DFT's layers is left out, unless single atoms gather into islands. A gas with a calculated vapour pressure counts as volatile above 1e-4 Pa, a sharp switch that can itself start or stop the growth. Only this cycle's own layers lend their curves, so another cycle on this face may crowd the same fragment differently. A molecule that may lie on top of the layer takes almost no room, so one that evaporates slowly can pile up past a layer. A metal complex's saddle is raised as its reactants are, and any other by the mean of its two sides. There are no hydrogen bonds between unlike species, so NH3 and H2O are hindered too much. In 5678 of our rev-vdW-DF2 calculations of a fragment or a saddle in a layer of another, made after this rule was chosen, the mean rise was 0.52 eV, and 0.80 eV by this rule, whose mean error was 0.50 eV (77% of the rises' mean size). 40% of those layers were of O, CO, Cl or F, and 75% on pure metals. A full layer can jam, since a step's products need their whole size in it, which can give a false lack of growth. Growth can be very sensitive to those sizes: making one residue 7% smaller cut one cycle's a hundredfold, and giving fragments that differ only in H their own sizes, in place of one, moved some onsets by over 200 K, in several functionals alike. The model also assumes that H crowds only H, that bare metal atoms crowd only each other, that a co-reactant's own O, N, halogen, Si, B, Al or Zn species crowd only each other (but for O beside a halide or oxide precursor), and that all the rest crowd each other. In DFT's layers those groups do crowd each other. The assumption stands in for a real layer's defects and for reactions on top of it, so the groups' amounts can add up to more than a real face holds. One further run has a single group. Where a layer was calculated in two cells, and its lone fragment binds more strongly in the wider one than in the narrower, that gain is left out, as is any smaller repulsion."}, "checks_against_measurements": ["This model missed our pass mark against published processes (70% of each outcome right, and temperatures within 50 K, better than guessing their median and 75% in order). So did an earlier version, whose cases guided its changes. It ran at its own doses, on flat faces, and is fitted to no case, but wasn't built blind to any. Growth counted, self-limited or not, at any temperature that the paper tried, unless one foreign solid stayed favoured. The figures are rev-vdW-DF2's. Its new cases are too few for a pass. Of 6 processes that grew the metal, it grew it in 3, but all of those are just old cases with one more dose. In 6 that grew an oxide or a nitride, it grew no metal, but nothing else either. For 7 precursors, its temperatures of decomposition were a mean 219 K from the published ones (42% of the absolute temperature; +162 K with its sign), or 120 K (23%; +40 K) if their carbon can become graphite, against 85 K for guessing their median. Many of the published ones are only upper bounds, and one is disputed. On the old cases, which are no test of the changes, it grew the metal in 19 of the 24 that did (RPBE in 4, and rev-vdW-DF2 in 2 if every adsorbate crowds every other), and wrongly in 3 of the 11 that didn't. It was off by 78 K (16%; +58 K) in 18 lowest reported temperatures of growth, against 47 K for guessing, and by 267 K (50%; +255 K) in 8 of decomposition, or 126 K (24%; +37 K) with graphite, against 86 K. Temperatures outside 50 to 650 °C count as those ends, and without graphite 9 of the 15 precursors didn't decompose below 650 °C. Most of the processes that grew the metal burn the ligands of Ru, Rh or Ir, and none confirms the model's growth from a chloride, or of a silicide or an aluminide.", "The model also missed our pass mark on published processes for Co, Cu, Ni, Pt, W and four nitrides, with no silicide or aluminide among them. They were listed beforehand, but the model was then changed after runs on closely related cycles, and a few weren't calculated. In rev-vdW-DF2 it grew the metal in 13 of 15 that did (7 if every adsorbate crowds every other, and 4 in RPBE), though two of those were only a Cu precursor's own decomposition. The count stayed at 13 until more of nitrogen's steps were added, which made it 14, but that came after these results had been seen, so the gain is no test. It grew the metal in just 2 of 12 more that had been set aside as poorer tests. It grew a conducting nitride in 2 of 10 that did, and only from 450 °C. Of 28 that gave an oxide, another nitride or nothing, it wrongly grew the conductor in 11 (4 with that crowding), and nothing in 14. With O₂ or O₃ as the only co-reactant, all 12 processes of Co, Cu, Ni and W really gave oxides, but it gave the metal in 7. It was off by a mean 122 K (23% of the absolute temperature; +89 K with its sign) in 11 lowest reported temperatures of growth, most of all on the nitrides, against 79 K for guessing their median. In 11 temperatures of decomposition, many only bounds and none on Cu or Ni, it was off by 264 K (51%; +264 K), or 135 K (26%; +84 K) with graphite, against 66 K. Those figures count as 650 °C the 2 that didn't grow below that, and the 7 that didn't decompose (1 with graphite).", "Against the tabulated enthalpies of 26 whole reactions of 12 precursors (halides, carbonyls and RuO₄), for each molecule of precursor, the mean absolute error was 1.57 eV (47% of the mean size) in rev-vdW-DF2, 1.59 (47%) in r²SCAN+rVV10, 1.94 (57%) in optB88-vdW and 1.76 (52%) in RPBE. Every one was too far uphill in every method, so the methods' spread doesn't show this error. VASP repeated three of them in all but RPBE, and was a further 0.05 to 0.36 eV uphill (2% to 13% of the error). In rev-vdW-DF2, 93 differences between them of over 0.3 eV (5.1 on average) were 15% off, and 95% had the right sign. So rev-vdW-DF2 missed our pass mark (0.5 eV and 15%). For 3 that burn two precursors' ligands, the mean absolute error was 5.53 eV (8.9% of the mean size) in rev-vdW-DF2, 4.46 (7.1%) in r²SCAN+rVV10, 5.67 (9.1%) in optB88-vdW and 4.88 (7.8%) in RPBE. So rev-vdW-DF2 missed our pass mark (the same).", "Against 15 barriers of small molecules on Ru, Rh, Ir and NiAl, derived from measurements (three are those of functionals that match molecular beams, one of them RPBE), the mean absolute error was 0.41 eV (46% of the mean size) in rev-vdW-DF2, 0.50 (55%) in r²SCAN+rVV10, 0.35 (39%) in optB88-vdW and 0.16 (18%) in RPBE. On average rev-vdW-DF2 put the 7 from the gas 0.56 eV (77%) too low, the 5 splittings on the surface 0.29 eV (31%) too low and the 3 recombinations 0.28 eV (22%) too high. In rev-vdW-DF2, 29 differences between them of over 0.2 eV (0.87 on average) were 58% off, and 86% had the right sign. So rev-vdW-DF2 missed our pass mark (0.2 eV and 25%, with differences under 50% off and 85% right in sign). RPBE met it. Trends between faces are barely tested. No measured case had a halogen, a precursor or a large ligand, or was on Mo or a silicide.", "Against 9 binding energies of H, O and small molecules on Ru, Rh and Ir, derived from measurements, the mean absolute error was 0.33 eV (29% of the mean size) in rev-vdW-DF2, 0.49 (43%) in r²SCAN+rVV10, 0.33 (29%) in optB88-vdW and 0.29 (25%) in RPBE. In rev-vdW-DF2, all of them were too strong. RPBE's error is mostly that of NH₃ and two alkanes, which it binds too weakly or not at all. In rev-vdW-DF2, 7 differences between them of over 0.2 eV (0.61 on average) were 25% off, and 100% had the right sign. So rev-vdW-DF2 missed our pass mark (0.2 eV and 25%, with differences under 50% off and 85% right in sign). Trends between faces are barely tested. No measured case had a halogen, a precursor or a large ligand, or was on Mo or a compound."], "this_network": {"fragments": 78, "steps": {"with a saddle": 117, "with no saddle on their lowest proposed path": 3, "with an estimated top": 2}, "layers": 17}, "how_steps_are_given": "Each functional's list is the reaction energy and the barrier (electronic, in eV), and log10 of the rate constant per second at 200, 300 and 400 °C. All are for the bare face, and count from reactants that lie apart, so crowding changes them. A rate is the constant times each reactant's coverage, and a landing's is for one site at its dose's pressure. The bonds and the prefactor are rev-vdW-DF2's, and the prefactor goes with the electronic barrier at 300 °C. The lists of fastest steps rank only scissions, chosen transfers and desorption, and not additions or most other reverse steps, which may be faster.", "cycle": {"simulation": "rev-vdW-DF2's at 400 °C", "outcome": "the cycles deposit an excess of the co-reactant's metal, with solid C favoured; the co-reactant by itself, from the clean face, goes on depositing its own metal", "route": "A closed route for one unit of film, which doesn't run at any useful rate. It's pieced together from the commonest steps in any of that simulation's cycles, with a preference for taking up a co-reactant and for ordinary by-products. It builds more of a large ligand than it takes up, by running that ligand's breakdown backwards. That is unlikely to be real, as the listed steps can make few other large molecules.", "net": {"reaction": "Zr(N(CH3)2)3Cp(g) + 13/2 Al(CH3)3(g) → ZrAl3(s) + 7/2 Al(CH3)2Cp(g) + 3 CH3NCH2(g) + 14 H2(g)", "electronic energy, and free energy at 200, 300 and 400 °C with each gas at 1 bar, in eV": {"rev-vdW-DF2": [9.79, 1.33, 0.05, -1.26], "r²SCAN+rVV10": [11.34, 2.88, 1.6, 0.29], "optB88-vdW": [10.46, 2.0, 0.72, -0.59], "RPBE": [10.28, 1.83, 0.55, -0.76]}, "agreement": "The functionals agree on the sign at 300 °C, where they differ by up to 1.55 eV, or 212% of its mean size."}, "doses": [{"dose": "Zr(N(CH3)2)3Cp", "sum": "Zr(N(CH3)2)3Cp(g) → Zr(Cp)* + 3 CH3NCH2(g) + 3/2 H2(g)", "steps": [{"step": "Zr(N(CH3)2)3Cp(g) → Zr(N(CH3)2)3(Cp)*", "rev-vdW-DF2": [-1.64, 0.0, 3.7, 3.6, 3.6], "r²SCAN+rVV10": [-1.84, 0.0, 3.7, 3.6, 3.6], "optB88-vdW": [-1.74, 0.0, 3.7, 3.6, 3.6], "RPBE": [0.44, 0.44, -10.4, -9.4, -8.6]}, {"step": "Zr(N(CH3)2)3(Cp)* → Zr(N(CH3)2)2(Cp)* + N(CH3)2*", "rev-vdW-DF2": [-2.13, 0.16, 9.8, 10.1, 10.3], "r²SCAN+rVV10": [-2.2, 0.2, 9.3, 9.8, 10.0], "optB88-vdW": [-2.02, 0.19, 9.5, 9.9, 10.1], "RPBE": [-1.95, 0.51, 6.1, 7.1, 7.8], "bonds_at_the_saddle": "Zr–N 2.94 Å", "log10_prefactor": 11.5}, {"step": "Zr(N(CH3)2)2(Cp)* → Zr(N(CH3)2)(Cp)* + N(CH3)2*", "rev-vdW-DF2": [-0.78, 0.81, 5.6, 7.0, 8.1], "r²SCAN+rVV10": [-0.81, 0.94, 4.2, 5.9, 7.1], "optB88-vdW": [-0.74, 0.8, 5.7, 7.2, 8.2], "RPBE": [-1.02, 0.66, 7.1, 8.3, 9.1], "bonds_at_the_saddle": "Zr–N 3.86 Å", "log10_prefactor": 14.2}, {"step": "Zr(N(CH3)2)(Cp)* → Zr(Cp)* + N(CH3)2*", "rev-vdW-DF2": [-0.37, 1.02, 2.5, 4.4, 5.7], "r²SCAN+rVV10": [-0.36, 1.15, 1.1, 3.2, 4.7], "optB88-vdW": [-0.36, 0.99, 2.9, 4.6, 5.9], "RPBE": [-0.59, 0.81, 4.7, 6.2, 7.2], "bonds_at_the_saddle": "Zr–N 3.70 Å", "log10_prefactor": 13.3}, {"step": "N(CH3)2* → CH3NCH2* + H*", "times": "3", "rev-vdW-DF2": [0.98, 1.55, -1.7, 1.0, 2.8], "r²SCAN+rVV10": [1.07, 1.67, -3.0, -0.1, 1.9], "optB88-vdW": [0.95, 1.49, -1.1, 1.4, 3.3], "RPBE": [1.18, 1.46, -0.7, 1.8, 3.5], "bonds_at_the_saddle": "C–H 2.05 Å", "log10_prefactor": 14.6}, {"step": "CH3NCH2* → CH3NCH2(g)", "times": "3", "rev-vdW-DF2": [1.59, 1.59, 1.7, 4.6, 6.5], "r²SCAN+rVV10": [1.68, 1.68, 0.8, 3.8, 5.9], "optB88-vdW": [1.64, 1.64, 1.2, 4.1, 6.2], "RPBE": [0.67, 0.67, 11.6, 12.7, 13.1], "log10_prefactor": 18.6}, {"step": "2 H* → H2*", "times": "3/2", "note": "Its top is the highest of several saddles.", "rev-vdW-DF2": [0.5, 1.0, 2.9, 4.7, 6.0], "r²SCAN+rVV10": [0.6, 1.1, 1.8, 3.8, 5.2], "optB88-vdW": [0.48, 1.07, 2.1, 4.1, 5.5], "RPBE": [0.38, 1.03, 2.6, 4.5, 5.8], "bonds_at_the_saddle": "H–H 1.08 Å", "log10_prefactor": 13.5}, {"step": "H2* → H2(g)", "times": "3/2", "rev-vdW-DF2": [0.06, 0.06, 11.4, 11.4, 11.3], "r²SCAN+rVV10": [0.05, 0.05, 11.5, 11.4, 11.4], "optB88-vdW": [0.07, 0.07, 11.3, 11.3, 11.2], "RPBE": [-0.01, 0.0, 12.1, 11.9, 11.8], "log10_prefactor": 11.9}]}, {"dose": "Al(CH3)3", "sum": "Zr(Cp)* + 13/2 Al(CH3)3(g) → ZrAl3(s) + 7/2 Al(CH3)2Cp(g) + 25/2 H2(g)", "steps": [{"step": "Zr(Cp)* → Zr(cyclo[CCHCHCHCH])* + H*", "rev-vdW-DF2": [0.56, 1.76, -4.6, -1.7, 0.4], "r²SCAN+rVV10": [0.59, 1.84, -5.6, -2.5, -0.3], "optB88-vdW": [0.58, 1.83, -5.4, -2.3, -0.1], "RPBE": [0.76, 1.98, -7.0, -3.6, -1.2], "bonds_at_the_saddle": "C–H 1.61 Å", "log10_prefactor": 13.8}, {"step": "Zr(cyclo[CCHCHCHCH])* → Zr* + cyclo[CCHCHCHCH]*", "rev-vdW-DF2": [1.69, 2.29, -10.9, -6.7, -3.7], "r²SCAN+rVV10": [1.77, 2.48, -12.9, -8.3, -5.1], "optB88-vdW": [1.63, 2.25, -10.5, -6.3, -3.4], "RPBE": [1.57, 2.3, -10.9, -6.7, -3.8], "bonds_at_the_saddle": "Zr–C 3.70 Å", "log10_prefactor": 13.5}, {"step": "Al(CH3)3(g) → Al(CH3)3*", "times": "13/2", "rev-vdW-DF2": [-1.23, 0.0, 5.0, 4.9, 4.9], "r²SCAN+rVV10": [-1.44, 0.0, 5.0, 4.9, 4.9], "optB88-vdW": [-1.17, 0.0, 5.0, 4.9, 4.9], "RPBE": [-0.35, 0.0, 2.8, 2.4, 2.1]}, {"step": "Al(CH3)3* → Al(CH3)2* + CH3*, with no saddle by assumption", "times": "13/2", "note": "Many starts of Al(CH3)3* fell apart as they relaxed on the learned potential PET-MAD, so the simulation lets it split and rejoin with no saddle, beside any path that has one. DFT didn't test that.", "reaction_energy_eV": {"rev-vdW-DF2": 0.03, "r²SCAN+rVV10": 0.13, "optB88-vdW": 0.02, "RPBE": -0.11}}, {"step": "Al(CH3)2* → Al(CH3)* + CH3*", "times": "13/2", "rev-vdW-DF2": [-0.11, 0.01, 12.6, 12.7, 12.7], "r²SCAN+rVV10": [-0.11, 0.04, 12.3, 12.4, 12.4], "optB88-vdW": [-0.12, 0.0, 12.7, 12.7, 12.7], "RPBE": [-0.23, 0.0, 12.7, 12.7, 12.7], "bonds_at_the_saddle": "Al–C 2.52 Å", "log10_prefactor": 12.7}, {"step": "Al(CH3)* → Al* + CH3*", "times": "3", "rev-vdW-DF2": [0.13, 0.81, 3.8, 5.2, 6.2], "r²SCAN+rVV10": [0.23, 0.9, 2.8, 4.4, 5.5], "optB88-vdW": [0.11, 0.82, 3.6, 5.1, 6.1], "RPBE": [0.17, 0.91, 2.7, 4.3, 5.5], "bonds_at_the_saddle": "Al–C 2.36 Å", "log10_prefactor": 12.3}, {"step": "CH3* → CH2* + H*", "times": "25/2", "rev-vdW-DF2": [-0.19, 1.27, -0.1, 2.0, 3.5], "r²SCAN+rVV10": [-0.21, 1.28, -0.2, 1.9, 3.4], "optB88-vdW": [-0.19, 1.35, -0.9, 1.3, 2.9], "RPBE": [-0.04, 1.44, -1.8, 0.6, 2.3], "bonds_at_the_saddle": "C–H 1.62 Å", "log10_prefactor": 13.2}, {"step": "CH2* → CH* + H*", "times": "25/2", "rev-vdW-DF2": [0.4, 1.18, 2.0, 3.9, 5.3], "r²SCAN+rVV10": [0.32, 1.28, 0.9, 3.1, 4.6], "optB88-vdW": [0.4, 1.22, 1.6, 3.6, 5.0], "RPBE": [0.58, 1.36, 0.1, 2.4, 4.0], "bonds_at_the_saddle": "C–H 1.75 Å", "log10_prefactor": 14.3}, {"step": "2 CH* → C2H2*", "times": "5", "rev-vdW-DF2": [-0.13, 0.97, 2.0, 3.8, 5.0], "r²SCAN+rVV10": [-0.02, 1.27, -1.2, 1.1, 2.8], "optB88-vdW": [-0.02, 1.03, 1.3, 3.3, 4.6], "RPBE": [-0.18, 0.96, 2.1, 3.9, 5.1], "bonds_at_the_saddle": "C–C 2.19 Å", "log10_prefactor": 12.3}, {"step": "C2H2* → CHC* + H*", "times": "5", "rev-vdW-DF2": [0.8, 1.63, -2.1, 0.7, 2.7], "r²SCAN+rVV10": [0.99, 1.89, -4.8, -1.6, 0.7], "optB88-vdW": [0.78, 1.61, -1.8, 0.9, 2.8], "RPBE": [0.84, 1.67, -2.4, 0.4, 2.4], "bonds_at_the_saddle": "C–H 1.92 Å", "log10_prefactor": 15.1}, {"step": "CHC* + CH* → CHCHC*", "times": "5/2", "rev-vdW-DF2": [-0.54, 0.82, 3.9, 5.4, 6.5], "r²SCAN+rVV10": [-0.48, 0.86, 3.4, 5.1, 6.2], "optB88-vdW": [-0.48, 0.84, 3.6, 5.2, 6.3], "RPBE": [-0.64, 0.81, 3.9, 5.5, 6.5], "bonds_at_the_saddle": "C–C 2.09 Å", "log10_prefactor": 12.6}, {"step": "CHCHC* + CHC* → CCHCHCHC*", "times": "5/2", "rev-vdW-DF2": [-0.3, 0.87, 3.7, 5.3, 6.4], "r²SCAN+rVV10": [-0.37, 0.97, 2.6, 4.4, 5.7], "optB88-vdW": [-0.36, 0.88, 3.5, 5.2, 6.3], "RPBE": [-0.44, 0.95, 2.8, 4.6, 5.8], "bonds_at_the_saddle": "C–C 2.12 Å", "log10_prefactor": 12.9}, {"step": "CCHCHCHC* → cyclo[CCCHCHCH]*", "times": "5/2", "rev-vdW-DF2": [-0.64, 0.34, 9.3, 10.0, 10.4], "r²SCAN+rVV10": [-0.59, 0.44, 8.2, 9.1, 9.6], "optB88-vdW": [-0.51, 0.4, 8.7, 9.4, 10.0], "RPBE": [-0.65, 0.3, 9.8, 10.3, 10.7], "bonds_at_the_saddle": "C–C 2.25 Å", "log10_prefactor": 13.0}, {"step": "cyclo[CCCHCHCH]* + H* → cyclo[CCHCHCHCH]*", "times": "5/2", "rev-vdW-DF2": [0.02, 1.0, 2.6, 4.5, 5.8], "r²SCAN+rVV10": [0.03, 0.97, 2.9, 4.7, 6.0], "optB88-vdW": [-0.04, 1.03, 2.3, 4.2, 5.6], "RPBE": [-0.32, 0.94, 3.1, 4.9, 6.2], "bonds_at_the_saddle": "C–H 1.59 Å", "log10_prefactor": 13.2}, {"step": "cyclo[CCHCHCHCH]* + H* → (Cp)*", "times": "7/2", "rev-vdW-DF2": [-0.28, 0.95, 3.2, 4.9, 6.1], "r²SCAN+rVV10": [-0.3, 0.99, 2.8, 4.5, 5.8], "optB88-vdW": [-0.25, 1.07, 1.9, 3.8, 5.2], "RPBE": [-0.3, 1.12, 1.4, 3.4, 4.9], "bonds_at_the_saddle": "C–H 1.67 Å", "log10_prefactor": 13.2}, {"step": "Al(CH3)* + (Cp)* → Al(CH3)(Cp)*", "times": "7/2", "note": "Its lowest proposed path had no saddle. Any further barrier is the height of a pose on that path over the lowest one.", "rev-vdW-DF2": [0.25, 0.25, 9.6, 10.1, 10.5], "r²SCAN+rVV10": [0.31, 0.31, 8.9, 9.5, 10.0], "optB88-vdW": [0.24, 0.24, 9.7, 10.2, 10.6], "RPBE": [0.41, 0.41, 7.9, 8.7, 9.3], "log10_prefactor": 12.3}, {"step": "Al(CH3)(Cp)* + CH3* → Al(CH3)2(Cp)*", "times": "7/2", "rev-vdW-DF2": [0.05, 0.05, 10.5, 10.6, 10.7], "r²SCAN+rVV10": [-0.04, 0.0, 11.4, 11.3, 11.3], "optB88-vdW": [0.08, 0.08, 10.2, 10.4, 10.5], "RPBE": [0.28, 0.28, 8.2, 8.7, 9.0], "bonds_at_the_saddle": "Al–C 2.35 Å", "log10_prefactor": 11.1}, {"step": "Al(CH3)2(Cp)* → Al(CH3)2Cp(g)", "times": "7/2", "rev-vdW-DF2": [1.44, 1.44, 4.2, 6.7, 8.5], "r²SCAN+rVV10": [1.59, 1.59, 2.7, 5.5, 7.4], "optB88-vdW": [1.38, 1.38, 4.9, 7.3, 9.0], "RPBE": [0.12, 0.12, 13.0, 13.1, 13.1], "log10_prefactor": 19.4}, {"step": "2 H* → H2*", "times": "25/2", "values": "as above"}, {"step": "H2* → H2(g)", "times": "25/2", "values": "as above"}, {"step": "Zr* → Zr(s)", "reaction_energy_eV": {"rev-vdW-DF2": -0.55, "r²SCAN+rVV10": -0.43, "optB88-vdW": -0.56, "RPBE": -0.34}}, {"step": "2/3 Zr(s) + Al* → 1/3 Zr2Al3(s)", "times": "3/2", "reaction_energy_eV": {"rev-vdW-DF2": -0.89, "r²SCAN+rVV10": -1.02, "optB88-vdW": -0.87, "RPBE": -0.86}}, {"step": "1/3 Zr2Al3(s) + Al* → 2/3 ZrAl3(s)", "times": "3/2", "reaction_energy_eV": {"rev-vdW-DF2": -0.47, "r²SCAN+rVV10": -0.51, "optB88-vdW": -0.44, "RPBE": -0.42}}]}]}, "competing_reactions": {"fastest_steps_of_each_reactant_and_ligand": {"Zr(N(CH3)2)3(Cp)*": [{"step": "Zr(N(CH3)2)3(Cp)* → Zr(N(CH3)2)2(Cp)* + N(CH3)2*", "values": "as above"}, {"step": "Zr(N(CH3)2)3(Cp)* → Zr(N(CH3)2)3Cp(g)", "rev-vdW-DF2": [1.64, 1.64, 5.0, 7.8, 9.8], "r²SCAN+rVV10": [1.84, 1.84, 2.9, 6.1, 8.3], "optB88-vdW": [1.74, 1.74, 4.0, 7.0, 9.0], "RPBE": [-0.44, 0.0, 13.0, 13.1, 13.1], "log10_prefactor": 22.2}, {"step": "Zr(N(CH3)2)3(Cp)* → Zr(CH3NCH2)(N(CH3)2)2(Cp)* + H*", "rev-vdW-DF2": [-0.61, 0.68, 5.8, 6.9, 7.6], "r²SCAN+rVV10": [-0.64, 0.76, 4.9, 6.1, 6.9], "optB88-vdW": [-0.6, 0.73, 5.3, 6.4, 7.2], "RPBE": [-0.22, 1.06, 1.8, 3.5, 4.7], "bonds_at_the_saddle": "C–H 1.54 Å", "log10_prefactor": 12.8}], "Al(CH3)3*": [{"step": "Al(CH3)3* → Al(CH3)2* + CH3*", "note": "In DFT further bonds parted beyond its top.", "rev-vdW-DF2": [0.03, 0.03, 12.6, 12.6, 12.7], "r²SCAN+rVV10": [0.13, 0.13, 12.4, 12.4, 12.5], "optB88-vdW": [0.02, 0.02, 12.6, 12.6, 12.7], "RPBE": [-0.11, 0.01, 12.7, 12.7, 12.7], "bonds_at_the_saddle": "Al–C 2.56 Å", "log10_prefactor": 12.9}, {"step": "Al(CH3)3* → Al(CH3)3(g)", "rev-vdW-DF2": [1.23, 1.23, 5.9, 8.0, 9.4], "r²SCAN+rVV10": [1.44, 1.44, 3.6, 6.1, 7.8], "optB88-vdW": [1.17, 1.17, 6.4, 8.4, 9.8], "RPBE": [0.35, 0.35, 13.0, 13.1, 13.1], "log10_prefactor": 18.8}], "N(CH3)2*": [{"step": "N(CH3)2* → CH3NCH2* + H*", "values": "as above"}, {"step": "N(CH3)2* → CH3N* + CH3*", "rev-vdW-DF2": [-0.1, 2.13, -7.3, -3.5, -0.8], "r²SCAN+rVV10": [-0.07, 2.31, -9.1, -5.0, -2.1], "optB88-vdW": [-0.21, 2.08, -6.7, -3.0, -0.4], "RPBE": [-0.07, 2.15, -7.4, -3.6, -0.9], "bonds_at_the_saddle": "N–C 2.25 Å", "log10_prefactor": 15.3}], "(Cp)*": [{"step": "(Cp)* → cyclo[CCHCHCHCH]* + H*", "rev-vdW-DF2": [0.28, 1.22, 1.5, 3.5, 4.9], "r²SCAN+rVV10": [0.3, 1.29, 0.8, 2.9, 4.4], "optB88-vdW": [0.25, 1.32, 0.5, 2.7, 4.2], "RPBE": [0.3, 1.41, -0.5, 1.8, 3.4], "bonds_at_the_saddle": "C–H 1.67 Å", "log10_prefactor": 14.2}], "CH3*": [{"step": "CH3* → CH2* + H*", "values": "as above"}, {"step": "CH3* → CH3(g)", "rev-vdW-DF2": [2.19, 2.19, -6.6, -2.8, -0.2], "r²SCAN+rVV10": [2.03, 2.03, -5.0, -1.5, 1.0], "optB88-vdW": [2.19, 2.19, -6.7, -2.8, -0.2], "RPBE": [1.84, 1.84, -3.0, 0.2, 2.4], "log10_prefactor": 16.4}]}, "the_precursor_alone": {"about": "One dose and purge of the precursor on the clean face at 400 °C, in rev-vdW-DF2's simulation.", "gases_given_off_less_taken_up_per_nm2": {"H2(g)": 6.7, "Zr(N(CH3)2)3Cp(g)": -0.93, "CH3NCH2(g)": 0.49, "C2H2(g)": 0.021, "HCN(g)": 0.014}, "left_on_each_nm2": {"N*": 2.3, "C*": 0.79, "Zr(cyclo[CCHCHCHCH])*": 0.6, "C2*": 0.42, "Zr(Cp)*": 0.33, "CCHCHCC*": 0.29}, "one_of_its_routes": "Zr(N(CH3)2)3Cp(g) → Zr(Cp)* + 3 CH3NCH2(g) + 3/2 H2(g)", "steps": [{"step": "Zr(N(CH3)2)3Cp(g) → Zr(N(CH3)2)3(Cp)*", "values": "as above"}, {"step": "Zr(N(CH3)2)3(Cp)* → Zr(N(CH3)2)2(Cp)* + N(CH3)2*", "values": "as above"}, {"step": "Zr(N(CH3)2)2(Cp)* → Zr(N(CH3)2)(Cp)* + N(CH3)2*", "values": "as above"}, {"step": "Zr(N(CH3)2)(Cp)* → Zr(Cp)* + N(CH3)2*", "values": "as above"}, {"step": "N(CH3)2* → CH3NCH2* + H*", "times": "3", "values": "as above"}, {"step": "CH3NCH2* → CH3NCH2(g)", "times": "3", "values": "as above"}, {"step": "2 H* → H2*", "times": "3/2", "values": "as above"}, {"step": "H2* → H2(g)", "times": "3/2", "values": "as above"}]}, "by_thermodynamics": {"about": "Each reactant's most favourable overall reaction by itself or with the film, whatever its rate, among the calculated solids and this network's gases, by rev-vdW-DF2's free energy at 300 °C.", "Zr(N(CH3)2)3Cp": {"reaction": "49/13 ZrAl3(s) + Zr(N(CH3)2)3Cp(g) → 27/13 Al4C3(s) + 3 AlN(s) + 62/13 ZrC(s) + 23/2 H2(g)", "electronic energy, and free energy at 200, 300 and 400 °C with each gas at 1 bar, in eV": {"rev-vdW-DF2": [-9.28, -16.95, -17.99, -19.06], "r²SCAN+rVV10": [-9.88, -17.55, -18.59, -19.66], "optB88-vdW": [-11.22, -18.89, -19.93, -21.0], "RPBE": [-4.07, -11.74, -12.77, -13.85]}, "agreement": "The functionals agree on the sign at 300 °C, where they differ by up to 7.16 eV, or 41% of its mean size."}, "Al(CH3)3": {"reaction": "9/13 ZrAl3(s) + Al(CH3)3(g) → 10/13 Al4C3(s) + 9/13 ZrC(s) + 9/2 H2(g)", "electronic energy, and free energy at 200, 300 and 400 °C with each gas at 1 bar, in eV": {"rev-vdW-DF2": [0.05, -2.14, -2.42, -2.72], "r²SCAN+rVV10": [0.12, -2.06, -2.35, -2.65], "optB88-vdW": [-0.24, -2.43, -2.71, -3.01], "RPBE": [1.48, -0.71, -0.99, -1.29]}, "agreement": "The functionals agree on the sign at 300 °C, where they differ by up to 1.72 eV, or 81% of its mean size."}}, "decomposition_in_the_gas": {"method": "Single points in Gaussian bases in our DFT code, on PBE0-D3(BJ) structures, for the single steps that a search with the learned potential OrbMol-v2 found likeliest. Saddles have transition-state theory's rates, and bonds that break without one a ceiling, from rejoining at every collision. The rates are for 10 Pa of the vapour in 100 Pa of N2, and are forward ones alone, so less is lost where the products rejoin. Surfaces, chains and routes of several steps aren't counted, and can be far faster. Against 5 measured rates of silanes' and aluminium alkyls' eliminations at high pressure, the rates were off by a mean factor of 18.1 in ωB97M-V, 19.8 in PBE0-D3(BJ) and 86.0 in r²SCAN-D4. As free-energy barriers, in ωB97M-V, 8 differences between them of over 0.2 eV (0.68 on average) were 29% off, and 100% had the right sign. So ωB97M-V missed our pass mark (tenfold, with differences under 50% off and 85% right in sign). No transition metal's rate was checked, nor the slowing at low pressure. These rates aren't in the simulation.", "Zr(N(CH3)2)3Cp": {"fastest_at_400_°C": "Zr(N(CH3)2)3Cp → Zr(CH3NCH2)(N(CH3)2)Cp + HN(CH3)2", "log10 of the calculated channels' forward rate per second at 200, 300 and 400 °C": {"ωB97M-V": [-3.5, 0.3, 2.1], "PBE0-D3(BJ)": [-3.2, 0.6, 3.2], "r²SCAN-D4": [-3.8, 0.2, 3.0], "ωB97M(2)": [-3.7, 0.2, 2.3]}}, "Al(CH3)3": {"fastest_at_400_°C": "Al(CH3)3 → Al(CH3)2 + CH3", "log10 of a ceiling on the calculated channels' forward rate per second at 200, 300 and 400 °C": {"ωB97M-V": [-21.6, -14.8, -9.9], "PBE0-D3(BJ)": [-18.9, -12.6, -8.1], "r²SCAN-D4": [-17.6, -11.4, -7.1], "ωB97M(2)": [-21.1, -14.3, -9.6], "CCSD(T)": [-20.3, -13.7, -9.0]}}}}, "simulated_growth": {"about": "Simulated every 25 °C. Growth is the metal's atoms a nm² in the last cycle, and counts from 0.15. It's unlimited, as in chemical vapour deposition, if it's over 30 or if a dose of the precursor by itself still deposits over a quarter as much after 200 to 1,900 s of it, on the shared steps, which lack any traps or routes that this cycle's add. That deposit may then still be changing, by tenfold or more. What one reactant deposits otherwise is named at about that share, and etching is a net loss of the metal. Such rates assume an endless supply of gas. Self-limited growth needn't be saturated, since the cycle may clear the residues that stop a reactant by itself. A window is where growth is self-limited, the metal's share of the deposit is within 9 at.% of the film's, the precursor doesn't go on depositing with its residues, and no foreign solid is named. One is named only if it's favoured at the end of every dose (in unlimited growth, of the precursor's), among the elements and the incomplete set of compounds, nearly all binary, that were calculated. The face also has to hold over one atom a nm² of each of its foreign elements, even if only in whole ligands, so a solid may be favoured within a window too. Of several, the one that gains most for each of its atoms is named, though another may be more stable. All four functionals put every checked deposition from a halide, a carbonyl or RuO4 too far uphill, by about half of its enthalpy's mean size, so a lack of growth, or etching, may be false even where they agree.", "doubt": "The precursor's carbon has no sink in the model's main runs, so any that stays shuts the face, and limits the growth by assumption. A lack of deposition by the precursor alone, or a window's upper end, is therefore no sign that it's stable. In the other limit, if its carbon can also become graphite with no barrier, which may be too easy, the precursor alone first goes on depositing at 500 °C in rev-vdW-DF2. Only bare C atoms and chains become graphite, so any other fragments can jam the face, and delay that by over 100 K.", "rev-vdW-DF2": {"outcomes": {"50 to 75 °C": "no growth of ZrAl3, with solid ZrN favoured", "100 to 125 °C": "no growth of ZrAl3, with solid ZrC favoured", "150 to 300 °C": "no growth of ZrAl3, with solid C favoured", "325 to 350 °C": "no growth of ZrAl3, with solid C favoured; the co-reactant by itself, from the clean face, goes on depositing its own metal", "375 to 650 °C": "the cycles deposit an excess of the co-reactant's metal, with solid C favoured; the co-reactant by itself, from the clean face, goes on depositing its own metal"}, "°C": [100, 150, 200, 250, 300, 350, 400], "Zr in a cycle": [0, 0, 0, 0, 0, 0, 0], "Al in a cycle": [0, 0, 0, 0, 0.059, 0.98, 11], "Zr from the precursor alone, with no sink for its carbon": [0, 0, 0, 0, 0, 0, 0], "Zr from the precursor alone, if its residues can form solids, and its carbon graphite, with no barrier": [0, 0, 0, 0, 0, 0, 0], "atoms from Al(CH3)3 alone, in one dose after a long exposure of the clean face": [0, 0, 0, 0, 0.059, 1.0, 11], "still_changing_in_the_last_cycle": "300 °C", "where_the_film_loses_almost_only_Al,_which_can't_last": "50 °C", "C left in broken ligands by its first dose": [0, 0, 0, 2.6, 4.4, 6.4, 7.5], "at_350_°C_where_the_cycles_give_no_growth": {"left_on_each_nm2": {"Al*": 10, "cyclo[CCCHCHCH]*": 1.8, "Zr(Cp)*": 0.63, "CCHCHCC*": 0.44}, "most_limiting_step": "The face is still slowly filling with C, of which the doses remove less than they bring."}}, "r²SCAN+rVV10": {"outcomes": {"50 to 75 °C": "no growth of ZrAl3, with solid AlN favoured", "100 to 150 °C": "no growth of ZrAl3, with solid ZrC favoured", "175 to 250 °C": "no growth of ZrAl3, with solid C favoured", "275 °C": "no growth of ZrAl3, with solid C favoured; the co-reactant by itself, from the clean face, goes on depositing its own metal", "300 °C": "no growth of ZrAl3, with solid AlN favoured; the co-reactant by itself, from the clean face, goes on depositing its own metal", "325 to 650 °C": "the cycles deposit an excess of the co-reactant's metal, with solid C favoured; the co-reactant by itself, from the clean face, goes on depositing its own metal"}, "°C": [100, 150, 200, 250, 300, 350, 400], "Zr in a cycle": [0, 0, 0, 0, 0, 0, 0], "Al in a cycle": [0, 0, 0, 0.045, 0.79, 9.0, 72], "Zr from the precursor alone, with no sink for its carbon": [0, 0, 0, 0, 0, 0, 0], "Zr from the precursor alone, if its residues can form solids, and its carbon graphite, with no barrier": [0, 0, 0, 0, 0, 0, 0], "atoms from Al(CH3)3 alone, in one dose after a long exposure of the clean face": [0, 0, 0, 0.042, 0.79, 9.2, 74], "where_the_film_loses_almost_only_Al,_which_can't_last": "75 °C", "C left in broken ligands by its first dose": [0, 0, 0, 0, 2.3, 3.3, 5.9], "at_300_°C_where_the_cycles_give_no_growth": {"left_on_each_nm2": {"Al*": 6.2, "cyclo[CCCHCHCH]*": 1.5, "Al(CH3)*": 1.4, "N*": 1.1}}}, "optB88-vdW": {"outcomes": {"50 to 125 °C": "no growth of ZrAl3, with solid ZrN favoured", "150 °C": "no growth of ZrAl3, with solid ZrC favoured", "175 to 200 °C": "no growth of ZrAl3, with solid C favoured", "225 °C": "no growth of ZrAl3, with solid AlN favoured", "250 °C": "no growth of ZrAl3, with solid C favoured", "275 to 300 °C": "no growth of ZrAl3, with solid AlN favoured", "325 °C": "no growth of ZrAl3, with solid AlN favoured; the co-reactant by itself, from the clean face, goes on depositing its own metal", "350 °C": "no growth of ZrAl3, with solid C favoured; the co-reactant by itself, from the clean face, goes on depositing its own metal", "375 to 650 °C": "the cycles deposit an excess of the co-reactant's metal, with solid C favoured; the co-reactant by itself, from the clean face, goes on depositing its own metal"}, "°C": [100, 150, 200, 250, 300, 350, 400], "Zr in a cycle": [0, 0, 0, 0, 0, 0, 0], "Al in a cycle": [0, 0, 0, 0, 0.006, 0.86, 8.7], "Zr from the precursor alone, with no sink for its carbon": [0, 0, 0, 0, 0, 0, 0], "Zr from the precursor alone, if its residues can form solids, and its carbon graphite, with no barrier": [0, 0, 0, 0, 0, 0, 0], "atoms from Al(CH3)3 alone, in one dose after a long exposure of the clean face": [0, 0, 0, 0, 0.057, 0.96, 9.3], "C left in broken ligands by its first dose": [0, 0, 0.2, 1.9, 3.3, 4.9, 6.6], "at_350_°C_where_the_cycles_give_no_growth": {"left_on_each_nm2": {"Al*": 13, "C*": 1.8, "Zr(Cp)*": 0.97, "CCHCHCC*": 0.68}, "most_limiting_step": "The face is still slowly filling with C, of which the doses remove less than they bring."}}, "RPBE": {"outcomes": {"50 to 150 °C": "no growth of ZrAl3", "175 to 250 °C": "no growth of ZrAl3, with solid C favoured", "275 to 300 °C": "no growth of ZrAl3; the co-reactant by itself, from the clean face, goes on depositing its own metal", "325 to 650 °C": "the cycles deposit an excess of the co-reactant's metal; the co-reactant by itself, from the clean face, goes on depositing its own metal"}, "°C": [100, 150, 200, 250, 300, 350, 400], "Zr in a cycle": [0, 0, 0, 0, 0, 0, 0], "Al in a cycle": [0, 0, 0, 0.012, 0.85, 7.3, 49], "Zr from the precursor alone, with no sink for its carbon": [0, 0, 0, 0, 0, 0, 0], "Zr from the precursor alone, if its residues can form solids, and its carbon graphite, with no barrier": [0, 0, 0, 0, 0, 0, 0], "atoms from Al(CH3)3 alone, in one dose after a long exposure of the clean face": [0, 0, 0, 0.062, 0.84, 7.3, 49], "still_changing_in_the_last_cycle": "250 °C", "C left in broken ligands by its first dose": [0, 0, 0, 0, 0, 0, 0], "at_300_°C_where_the_cycles_give_no_growth": {"left_on_each_nm2": {"Al*": 12, "CH*": 0.16, "CH2*": 0.16}}}, "rev-vdW-DF2, if every adsorbate crowds every other": {"50 to 175 °C": "no growth of ZrAl3, with solid ZrC favoured", "200 to 250 °C": "no growth of ZrAl3, with solid C favoured", "275 °C": "no growth of ZrAl3, with solid AlN favoured; the co-reactant by itself, from the clean face, goes on depositing its own metal", "300 to 350 °C": "no growth of ZrAl3, with solid C favoured; the co-reactant by itself, from the clean face, goes on depositing its own metal", "375 to 500 °C": "the cycles deposit an excess of the co-reactant's metal, with solid C favoured; the co-reactant by itself, from the clean face, goes on depositing its own metal", "525 to 550 °C": "unlimited growth, off the film's composition, with solid C favoured; the co-reactant by itself, from the clean face, goes on depositing its own metal; the precursor by itself deposits more if its residues can form ZrC", "575 to 600 °C": "unlimited growth, off the film's composition, with solid C favoured; the co-reactant by itself, from the clean face, goes on depositing its own metal", "625 to 650 °C": "the cycles deposit an excess of the co-reactant's metal, with solid C favoured; the co-reactant by itself, from the clean face, goes on depositing its own metal"}}, "one_simulated_cycle": {"about": "Cycle 100 of rev-vdW-DF2's simulation at 400 °C, on each nm². Only the largest amounts are given.", "doses": [{"dose": "Zr(N(CH3)2)3Cp", "gases_given_off_less_taken_up": {"C2H2(g)": 0.35, "H2(g)": 0.14}, "left_after_its_purge": {"Al*": 10, "CCHCHCC*": 1.2, "C*": 0.71, "cyclo[CCCHCHCH]*": 0.66, "Zr(cyclo[CCHCHCHCH])*": 0.58, "C2*": 0.5}, "change_in_solids": {"Al(s)": 0.031}}, {"dose": "Al(CH3)3", "gases_given_off_less_taken_up": {"H2(g)": 22, "Al(CH3)3(g)": -11, "CH3(g)": 11, "C2H2(g)": 8.9, "Al(CH3)2Cp(g)": 0.39, "AlCp(g)": 0.36, "CH4(g)": 0.092}, "left_after_its_purge": {"Al*": 10, "CCHCHCC*": 1.1, "cyclo[CCCHCHCH]*": 1.0, "C*": 0.56, "Zr(cyclo[CCHCHCHCH])*": 0.49, "C2*": 0.31}, "change_in_solids": {"Al(s)": 10}}]}, "simulated_window_up_to_400_°C": {"rev-vdW-DF2": "none", "r²SCAN+rVV10": "none", "optB88-vdW": "none", "RPBE": "none", "agreement": "No functional has one.", "rev-vdW-DF2, if every adsorbate crowds every other": "none"}}